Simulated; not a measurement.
{"formula": "Sr2Hf3S8", "space_group": "C2/m", "property": "large polarons", "method": {"name": "r²SCAN+rVV10, by Fröhlich's model and Feynman's solution of it, from the band masses, the Born charges and the vibrations at Γ, with the response to a field in r²SCAN", "program": "dft", "known_error": "In our tests on six simple semiconductors and halides, the electrons' coupling lay within 20% of the value that follows from measurements in five (listed by Devreese, arXiv:cond-mat/0004497) and was half of it in CuCl (whose measured phonon we took from memory), and holes, edges of d or f bands and compounds of Pb, Bi or Po weren't tested."}, "notes": ["Spin–orbit coupling is left out. Where an edge is made of the levels of Hf, other than s levels, it can change that carrier's mass severalfold, and the other values change with the mass.", "Masses are in electron masses, at the polar phonons' energy from each band edge, and α is the Fröhlich coupling. The model leaves out short-range forces, which can trap a carrier whatever its α.", "Here k is in the reciprocal vectors of the cell that is given.", "The remaining notes are on the crystal's structure and ground state.", "The gap in r²SCAN+rVV10 is typically 20 to 30% too narrow, by our tests."], "structure": {"cell": {"a": 14.247, "b": 7.526, "c": 6.453, "beta": 108.59}, "sites": [["Sr", "4i", 0.2624, 0, 0.8335], ["Hf", "2a", 0, 0, 0], ["Hf", "4h", 0, 0.2627, 0.5], ["S", "4i", 0.1033, 0, 0.402], ["S", "4i", 0.3878, 0, 0.5468], ["S", "8j", 0.1049, 0.2332, 0.8981]], "relaxed_in": "r²SCAN+rVV10", "starting_structure": "a calculated one from the Alexandria database"}, "values": {"electron_frohlich_coupling": null, "electron_polaron_binding_meV": null, "electron_polaron_mass_m_e": null, "hole_frohlich_coupling": null, "hole_polaron_binding_meV": null, "hole_polaron_mass_m_e": null, "mean_longitudinal_polar_phonon_meV": 35}, "ground_state": {"method": "r²SCAN+rVV10", "program": "dft", "energy_above_hull_meV_per_atom": 33, "magnetic_order": "none"}, "notes_on_the_results": {"notes": ["ε∞ is 5.70 and ε₀ is 17.2, and 1/ε∞ − 1/ε₀, as a mean over directions, is 0.116. The longitudinal polar modes that screen most lie between 24 and 44 meV.", "Electrons, at a point near k = (0.01, 0.12, −0.5): the conductivity mass is 0.70, and α uses ⟨√m⟩² = 0.72. Summed over the polar modes, α is 1.96, and with a mean phonon of 35 meV the length √(ħ/2mω) is 12.2 Å. The polaron is bound by 70.9 meV, and its mass is 1.0. None of these numbers for the electrons counts as a value, since in r²SCAN+rVV10 another valley at Γ, or a flat stretch of the band, lies within 0.05 eV of their edge, and the model leaves that out.", "Holes, at the zone-boundary point k = (0.5, 0.5, −0.5): the conductivity mass is 0.68, and α uses ⟨√m⟩² = 2.5. Summed over the polar modes, α is 3.64, and with a mean phonon of 35 meV the length √(ħ/2mω) is 6.6 Å. The polaron is bound by 134 meV, and its mass is 1.0. With the band's anisotropy, the coupling is taken to add to the polaron's mass as α = 2.19 would in a round band. By direction and band, the masses run from about 1.1 to 35 or more, so one mass stands for them only roughly. None of these numbers for the holes counts as a value, since in some directions their band turns back short of the energy at which its mass is fitted, which can make the conductivity mass several times too light, and since in r²SCAN+rVV10 another valley at a point near k = (1, 0.18, 0), or a flat stretch of the band, lies within 0.05 eV of their edge, and the model leaves that out."]}, "run_times": {"this_property": ["r²SCAN+rVV10 finite-difference Γ-point phonons with their ground state (13 atoms, 48 k-points): 94 s on 16 vCPUs (AMD EPYC).", "r²SCAN DFPT permittivity and Born charges with their ground state (13 atoms, 48 k-points, further k-points of its own for the field's response): 29 s on 16 vCPUs (AMD EPYC).", "r²SCAN+rVV10 single point with band energies, 5 runs (13 atoms, 30 k-points): from 6 s (bands at 25 k-points) to 45 s (bands at 393 k-points) on 16 vCPUs (AMD EPYC), summing to 87 s.", "r²SCAN+rVV10 single point with band energies, 2 runs (13 atoms, 30 k-points): 9 s (bands at 1 k-point) and 9 s (bands at 6 k-points) on 4 vCPUs (AMD EPYC).", "Together these used 57 vCPU-minutes."]}}